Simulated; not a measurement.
{"formula": "In8SbAs7", "space_group": "F-43m", "property": "Mössbauer parameters", "of": {"nucleus": "121Sb"}, "method": {"name": "r²SCAN+rVV10", "program": "dft", "known_error": "In our tests its isomer shifts missed 16 measured ones by 0.5 mm/s on average, and its quadrupole couplings missed 83 measured ones of various elements, three of them Sb's, by 10% in the median."}, "notes": ["The parameters are for atoms at rest. Velocities are for the γ ray of 37.13 keV.", "The isomer shift is against InSb, from the density at the nucleus by a straight line that is fitted to the measured shifts of 16 sites. In our tests that line put InSb itself at +0.47 mm/s, and not at zero. How well it ranks similar crystals hasn't been tested.", "The values leave out spin–orbit coupling."], "caution": "The crystal's structure or ground state is in some doubt; see the notes after the results.", "structure": {"cell": {"a": 12.278}, "sites": [["In", "16e", 0.1295, 0.1295, 0.1295], ["In", "16e", 0.6247, 0.6247, 0.6247], ["Sb", "4a", 0, 0, 0], ["As", "4b", 0.5, 0.5, 0.5], ["As", "24g", 0.5005, 0.25, 0.25]], "relaxed_in": "r²SCAN+rVV10", "starting_structure": "an ordered model of a disordered alloy, made by putting other elements into a structure from the Materials Project or the Crystallography Open Database and relaxing it with the learned potential PET-OMat"}, "values": {"sites": {"Sb": {"isomer_shift_mm_per_s": 0.8, "quadrupole_coupling_mm_per_s": 0}}}, "ground_state": {"method": "r²SCAN+rVV10", "program": "dft", "energy_above_hull_meV_per_atom": 12, "magnetic_order": "none"}, "notes_on_the_results": {"notes": ["By Löwdin's projections, Sb's valence shell holds 1.43 s and 3.59 p electrons. These counts move charge from anions to cations, so they compare only between sites with like neighbours, and to about 0.03 electron. In a few test crystals an s electron was worth about −19 mm/s of shift, and a p electron +1.", "The remaining notes are on the crystal's structure and ground state.", "The ground state's bands, in r²SCAN+rVV10, touch or overlap only slightly, and that functional can close a real gap."]}, "run_times": {"this_property": ["r²SCAN+rVV10 single point with electric field gradients (16 atoms, 432 k-points): 13 s on 16 vCPUs (AMD EPYC).", "r²SCAN+rVV10 single point with electric field gradients (16 atoms, 6×6×6 k-mesh): 21 s on 4 vCPUs (AMD EPYC).", "r²SCAN+rVV10 single point (16 atoms, 8×8×8 k-mesh): 29 s on 16 vCPUs (Intel Xeon).", "Together these used 13 vCPU-minutes."]}}